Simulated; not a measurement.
{"property": "migration barrier of a dopant or an impurity", "host": "GeO2", "host_structure": "α-quartz", "guest": "Cr", "defect": "interstitial Cr", "charge": 3, "unpaired_electrons": 3, "choice_of_charge": "A rough first look in r²SCAN tried the charges +3, +2, +1 and 0. This one was taken as the lowest of those over part of the gap. It needn't be the stable one at a given Fermi level.", "definition": "The highest point of the lowest path that was found on which the guest can travel without end in at least one direction, counted from the defect's lowest form (a form is a relaxed local minimum), at a fixed charge and spin. As for diffusion in equilibrium, the path needn't pass through that form, though a guest that starts there has to get out of it first. The guest may take a host atom's site while that atom stays beside it (within 3.3 Å for the lowest form, unless the path has a lower one, and about 4.7 Å on the way, or 0.3 Å more in the larger cell). It leaves out the energy to form the defect, and any trapping at others.", "method": "Plane-wave PAW DFT in our DFT code, on the host's r²SCAN lattice, with the supercell fixed and all atoms free. Forms were relaxed from many starts and joined by climbing-image elastic bands, in r²SCAN at 420 eV, in 72 sites with one mean-value k-point. The search then went on from its low forms and hops in 243 sites with the Γ point. In all it took 181 relaxations and 147 bands in r²SCAN. r²SCAN's barrier is from single points on the deciding structures, at 520 eV with one mean-value k-point. HSE06's adds to each of those the change from r²SCAN to HSE06 in the 72-site cell, where both relaxed the forms and the bands. HSE06 had no search of its own. The number of unpaired electrons was held, and a path on which it changes could be lower. A charged cell has a uniform background, and no correction, which would nearly cancel in a barrier. There is no zero-point, thermal, spin–orbit or added dispersion term.", "known_errors": "Against measured barriers of interstitials, r²SCAN missed 13 in covalent semiconductors, mostly silicon, by 0.11 eV on average (at worst 0.75 too low); 5 of H, Li and He in TiO₂, SnO₂ and In₂O₃ by 0.42 eV on average (at worst 1.15 too low); and 10 loosely measured ones, most in nitrides, by 0.43 eV on average (at worst 1.15 too low). HSE06 did about as well. None was of a halogen or in HfO₂, ZrO₂ or Al₂O₃, and a measured barrier can include trapping or be along a harder direction. The search can miss a lower form or path. A second one, with other random starts and twice the effort, moved 3 of 97 barriers by over 0.1 eV. VASP, on the same structures, came within 0.02 eV of 18 r²SCAN barriers of closed-shell defects in hosts with a gap, on average, and 0.11 at worst.", "migration_barrier_eV": {"r2SCAN": 0.7, "HSE06": 0.66}, "r2SCAN_barrier_is_for_travel": "along [0 0 1]", "directions": {"about": "These are r²SCAN's as relaxed, and those by extent count from form A. Directions and planes are in the conventional cell, and stand for their equivalents, which together may span more dimensions than one path does. All but the lowest had a lighter search, and so are upper bounds.", "r2SCAN_barriers_by_extent_of_travel_eV": {"along [0 0 1]": 0.7, "in all three dimensions": 1.59}}, "path": {"about": "Structures and energies here are r²SCAN's as relaxed, before the final single points, and energies count from form A. A letter stands for all of a form's copies by symmetry, and a hop may be taken either way. Up to five of the lowest forms are listed, with those on the path. Other atoms than those named may lie well off their sites.", "forms": {"A": {"r2SCAN_energy_eV": 0.0, "is": "Cr between the sites. Nearest to the guest are 6 O at 2.02 to 2.05 Å."}, "B": {"r2SCAN_energy_eV": 0.08, "is": "Cr between the sites. Nearest to the guest are 6 O at 1.84 to 2.17 Å."}, "C": {"r2SCAN_energy_eV": 0.29, "is": "Cr between the sites. Nearest to the guest are 6 O at 1.95 to 2.09 Å."}, "D": {"r2SCAN_energy_eV": 0.34, "is": "Cr between the sites. Nearest to the guest are 6 O at 1.84 to 2.22 Å."}, "E": {"r2SCAN_energy_eV": 0.36, "is": "Cr between the sites. Nearest to the guest are 6 O at 1.92 to 2.24 Å."}}, "hops": [{"hop": 1, "between": ["E", "E"], "largest_moves": "Cr by 1.5 Å", "r2SCAN_energies_along_it_eV": [0.36, 0.51, 0.7, 0.51, 0.45, 0.36], "is_the_highest": true, "its_moments_or_occupations_change_on_the_way": true}, {"hop": 2, "between": ["E", "E"], "largest_moves": "Cr by 1.3 Å", "r2SCAN_energies_along_it_eV": [0.36, 0.46, 0.51, 0.51, 0.47, 0.45, 0.36]}], "a_sequence_of_hops_that_repeats": [1, 2], "at_the_highest_saddle": "Nearest to the guest are 4 O at 1.90 to 1.94 Å.", "r2SCAN_top_of_the_lowest_path_found_that_passes_through_A_as_relaxed_eV": 0.89}, "r2SCAN_as_relaxed_by_sites_in_the_supercell_eV": {"72": 0.69, "243": 0.7, "72, for the larger cell's form and saddle": 0.69}, "structures": {"about": "The cells are the host's r²SCAN ones. The atoms are those within 4.5 Å of the guest, in Å from it, as r²SCAN relaxed them. The saddle needn't lie beside the lowest form.", "space_group": "P3_121 (152)", "conventional_cell_ang": [[4.986, 0.0, 0.0], [-2.493, 4.318, 0.0], [0.0, 0.0, 5.677]], "supercell_ang": [[-7.48, 12.955, 0.0], [-7.48, -12.955, 0.0], [0.0, 8.637, 17.032]], "lowest_form": ["Cr 0.00 0.00 0.00", "O 1.44 0.73 -1.21", "O 1.44 -0.73 1.21", "O -0.13 -1.04 -1.74", "O -0.13 1.04 1.74", "O -1.05 -1.70 0.43", "O -1.06 1.70 -0.43", "Ge -0.19 -2.64 -0.87", "Ge -0.20 2.64 0.87", "Ge 0.79 -0.11 2.81", "Ge 0.79 0.11 -2.81", "O 1.42 2.99 0.37", "O 1.42 -2.99 -0.37", "Ge 2.38 2.25 -0.90", "Ge 2.38 -2.25 0.90", "Ge -2.78 -1.96 1.00", "Ge -2.78 1.96 -1.00", "O -3.25 -0.38 1.49", "O -3.25 0.38 -1.49", "O -0.33 1.27 -3.38", "O -0.33 -1.27 3.38", "O 3.92 1.75 -0.33", "O 3.92 -1.75 0.33", "O -3.51 -2.59 -0.44", "O -3.51 2.59 0.44", "O -0.91 -4.01 -1.55", "O -0.91 4.01 1.56", "O 1.87 0.42 4.02", "O 1.87 -0.42 -4.02", "O 2.22 3.01 -2.43", "O 2.22 -3.01 2.43"], "highest_saddle": ["Cr 0.00 0.00 0.00", "O -1.66 -0.81 0.44", "O 1.35 0.93 0.97", "O 0.46 1.37 -1.29", "O 0.34 -1.77 -0.71", "Ge -1.27 -2.50 -0.17", "Ge 1.59 2.35 -0.20", "O 1.30 -1.48 2.20", "O -1.89 2.21 -0.59", "Ge -1.17 1.78 -2.13", "O -1.66 0.18 -2.58", "Ge 2.50 -0.28 1.81", "Ge -2.77 -0.23 1.85", "O -1.56 0.20 3.00", "O 3.41 -0.61 0.38", "Ge 1.41 -2.50 -2.09", "O -1.11 2.73 2.17", "O -1.25 -3.40 1.26", "O 1.24 -1.37 -3.37", "O 0.89 3.77 0.41", "O -2.02 -2.96 -1.63", "O -3.76 1.01 1.18", "O 3.17 2.50 -0.78", "O 3.28 0.24 -2.53", "Ge -1.02 1.76 3.64", "Ge -3.60 2.14 -0.15", "O 2.98 -2.77 -1.44", "O 0.63 1.53 4.11"]}, "warnings_in_any_run_including_those_set_aside": {"cutoff_below_recommended": "The cutoff of 420 eV is below the recommended 500 eV.", "changed_orbitals": "An atom's p, d or f electrons moved to other orbitals or atoms between two SCF runs.", "changed_spin": "The magnetic moment of an atom or the cell changed by 0.3 Bohr magnetons between two SCF runs.", "neb_electronic_states": "The barrier may be based on energies from two different electronic states.", "barrier_in_doubt": "The path is highest at an end point, so it has no barrier, to the accuracy of force_tolerance.", "neb_end_point": "The last end point is at least 0.005 eV higher than another geometry on the same side of the energy maximum, so the barrier from this end point is underestimated."}, "run_times": ["a first look at one charge, with several r²SCAN relaxations side by side, in our DFT code (73 atoms): 583 s on 16 vCPUs (AMD EPYC).", "a stretch of the search, which is many r²SCAN relaxations and elastic bands, in our DFT code, 6 runs (73 to 244 atoms): 3,667 to 7,107 s each on 16 vCPUs (AMD EPYC).", "r²SCAN single point, in our DFT code, 4 runs (73 atoms): 18 to 49 s each on 16 vCPUs (AMD EPYC).", "r²SCAN single point, at the higher cutoff and on the finer mesh, in our DFT code, 4 runs (244 atoms): 157 to 243 s each on 16 vCPUs (AMD EPYC).", "relaxations in r²SCAN and then in HSE06, in our DFT code, 2 runs (73 atoms): 144 to 204 s each on 16 vCPUs (AMD EPYC).", "elastic bands in r²SCAN and then in HSE06, with their ends' relaxations, in our DFT code, 2 runs (73 atoms): 982 to 1,216 s each on 16 vCPUs (AMD EPYC).", "HSE06 single point, in our DFT code (73 atoms): 97 s on 16 vCPUs (AMD EPYC)."]}